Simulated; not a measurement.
{"formula": "LiTlHg2I6", "space_group": "R-3", "property": "Bader charges", "method": {"name": "r²SCAN+rVV10, with Bader's analysis of the density", "program": "our DFT code", "known_error": "In our tests on over 100 crystals, our DFT code's and VASP's mean charges of an element differed by 0.01 e in the median, and by about 0.3 e at most, in perchlorates, where our DFT code's match a calculation with all the electrons."}, "notes": ["A Bader charge is not an oxidation state: in a salt it's usually smaller, and in an alloy it also counts how the atoms share the space.", "Our own script averages the atoms' charges, and gives any maximum of the density on a bond between two like atoms of a non-metal or metalloid to those atoms.", "The values leave out spin–orbit coupling.", "The remaining notes are on the crystal's structure and ground state.", "Without spin–orbit coupling, the gap in r²SCAN+rVV10 of a halide of Tl or Pb is typically about 10% too narrow."], "values": {"mean_charges_e": {"Li": 0.9, "Tl": 0.59, "Hg": 0.46, "I": -0.4}, "mean_basin_volumes_Å3": {"Li": 4.1, "Tl": 32.6, "Hg": 30.7, "I": 49.7}}, "structure": {"cell": {"a": 7.911, "c": 21.952}, "sites": [["Li", "3a", 0, 0, 0], ["Tl", "3b", 0, 0, 0.5], ["Hg", "6c", 0, 0, 0.2571], ["I", "18f", 0.0073, 0.3044, 0.9208]], "relaxed_in": "r²SCAN+rVV10", "starting_structure": "a calculated one from the Alexandria database"}, "ground_state": {"method": "r²SCAN+rVV10", "program": "our DFT code", "energy_above_hull_meV_per_atom": 52, "magnetic_order": "none"}, "run_times": {"this_property": ["Our DFT code, r²SCAN+rVV10 single point with Bader charges (10 atoms, 100 k-points): 62 s on 4 vCPUs (Intel Xeon)."]}}